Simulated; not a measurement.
{"formula": "ScAl7N8", "space_group": "Cm", "property": "a dopant's or impurity's charge states, levels and formation energy", "of": {"defect": "Ti on Sc's site"}, "series": ["Guests on Sc's site in ScAl7N8 (Cm)", "Ti on Sc's site in different crystals"], "results": {"r²SCAN": {"method": {"name": "r²SCAN supercell at one k-point, searched from several starting structures in PBEsol, corrected for its size, and set against HSE06's band edges, with the energies of the states that are stable or nearly so from a larger supercell of 128 atoms", "program": "VASP 6.6.1 for the supercells and the alignment of the band edges, and our DFT code for the host's permittivities, gap in HSE06 and competing phases, with our own scripts for the search, the relaxations and the size correction", "known_error": "As it's run here, against 45 measured levels of 3d metals on a site (19 in Si or Ge), this method was 0.21 eV off on average, or 17% of the gap (101% at worst), and mostly too high, where guessing mid-gap is 24% off. Any that it didn't find in the gap (8) count as at its edge. That missed our pass mark, since it often mistook the change from one guest to another. As it's run here, 30 levels of 3d metals were 0.19 eV from measured ones on average, or 22% of their mean depth, and mostly too high. Any that it didn't find in the gap (1) count as at its edge. The tests of the method as it's run here weren't blind: the calculation, and our rules for which values count, were refined after results on those cases had been seen, though nothing was fitted to them. With earlier builds and no larger supercell, a blind test passed our mark on 28 levels of Ti to Cu, nearly all in tetrahedral semiconductors, whose depths were 0.18 eV from measured ones on average (21% of the mean depth), though both in gaps of over 3.5 eV were 0.8 eV too high. Formation energies were checked only for 8 interstitial 3d metals in Si, and were 0.43 eV (16%) from measured ones on average, and mostly too low.", "formation_energies": "They are VASP's, all lowered by 0.01 eV, which is our DFT code's difference from it on single points at a charge of +1, each with its own elements. That is because VASP's PAW files here are lighter."}, "values": {"host_band_gap_in_HSE06_eV": 5.35, "stable_charges": [1, 0, -1], "transition_levels": [{"charges": "+1/0", "above_valence_band_eV": 4.14, "below_conduction_band_eV": 1.2}, {"charges": "0/-1", "above_valence_band_eV": 5.18, "below_conduction_band_eV": 0.17}], "formation_energy_with_fermi_level_at_valence_band_top_eV": {"+1": -3.25, "0": 0.9, "-1": 6.08, "-2": 11.95}, "formation_energy_with_fermi_level_in_mid_gap_eV": -0.57, "growth_for_these_energies": {"favours_the_defect": "most", "chemical_potentials_from_elements_at_0_K_eV": {"Ti": -1.01, "Sc": -1.41}, "in_equilibrium_with": ["the phases into which the crystal would decompose, in its place", "solid Sc₅TiN₆ from Alexandria", "solid ScN from the Materials Project"]}, "unpaired_electrons": {"+1": 0, "0": 1, "-1": 2}}, "bader_charges": {"method": "Bader's partition of r²SCAN's density in our DFT code, on VASP's structures and spins, in units of e. They are usually much smaller than formal charges.", "by_the_cell's_charge": {"+1": {"guest": 2.05, "atom_that_it_replaces": 1.87, "nearest_neighbours": [{"element": "N", "count": 4, "mean_charge": -2.2, "in_the_perfect_crystal": -2.34}]}, "0": {"guest": 1.79, "atom_that_it_replaces": 1.87, "nearest_neighbours": [{"element": "N", "count": 4, "mean_charge": -2.32, "in_the_perfect_crystal": -2.34}]}, "−1": {"guest": 1.48, "atom_that_it_replaces": 1.87, "nearest_neighbours": [{"element": "N", "count": 4, "mean_charge": -2.4, "in_the_perfect_crystal": -2.34}]}}}, "second_code": {"method": "Our DFT code repeated the stable states in r²SCAN as single points on VASP's structures and spins, with its own PAW files and its own energies of the elements. It then searched each for a lower electronic state, with the spin free and the atoms held. The structures, the band edges, any change in a larger supercell and any hydrogen-like estimate are taken from the first calculation, so those aren't checked.", "levels_above_valence_band": {"(+1/0)": {"VASP_eV": 4.14, "dft_eV": 4.14, "difference_as_percent_of_the_gap": -0.1}, "(0/−1)": {"VASP_eV": 5.18, "dft_eV": 5.18, "difference_as_percent_of_the_gap": 0.1}}, "formation_energy_from_the_elements_in_mid_gap": {"VASP_eV": -0.15, "dft_eV": -0.17, "difference_as_percent": -7.1}, "search_by_charge": {"+1": "It found no state more than 0.05 eV lower.", "0": "It found no state more than 0.05 eV lower.", "−1": "It found no state more than 0.05 eV lower."}}, "g0w0": {"method": "Our DFT code ran G₀W₀ from r²SCAN, without spin–orbit coupling, on the host's own cell, with a k-mesh of 3×3×3, and on the defect's closed shells, with the supercell's 64 sites and one k-point. A closed shell's quasiparticle gives the level with the atoms held, and our own code corrects that for the cell's size, taking its charge as a point. VASP's energy of the relaxation that follows is added where an electron leaves, and subtracted where one arrives. A level that takes several electrons at once is the mean of its steps. These levels weren't converged in the cell's size or checked against measurements, and a d or f level can depend strongly on the functional from which G₀W₀ starts.", "host's_gap_eV": 5.98, "levels": {"(+1/0)": {"r²SCAN's_level_as_percent_of_HSE06's_gap": 77, "G₀W₀'s_level_above_its_valence_band_eV": 4.28, "as_percent_of_its_gap": 72, "steps": [{"from_charge": 1, "to_charge": 0, "G₀W₀'s_level_with_the_atoms_held_eV": 4.96, "r²SCAN's_relaxation_energy_eV": 0.68}]}}}}, "HSE06": {"method": {"name": "HSE06 supercell at one k-point, with the atoms relaxed from where r²SCAN left them after a search in PBEsol, and corrected for its size, with r²SCAN's changes of energy in a larger supercell of 128 atoms", "program": "Our DFT code, after the semilocal runs in VASP 6.6.1, with our own scripts for the search, the relaxations and the size correction", "known_error": "As it's run here, against 45 measured levels of 3d metals on a site (19 in Si or Ge), this method was 0.18 eV off on average, or 16% of the gap (101% at worst), where guessing mid-gap is 24% off. Any that it didn't find in the gap (7) count as at its edge. That missed our pass mark, since it often mistook the change from one guest to another. As it's run here, 30 levels of 3d metals were 0.18 eV from measured ones on average, or 21% of their mean depth. Any that it didn't find in the gap (5) count as at its edge. The tests of the method as it's run here weren't blind: the calculation, and our rules for which values count, were refined after results on those cases had been seen, though nothing was fitted to them."}, "values": {"host_band_gap_eV": 5.35, "stable_charges": [1, 0, -1], "transition_levels": [{"charges": "+1/0", "above_valence_band_eV": 3.84, "below_conduction_band_eV": 1.51}, {"charges": "0/-1", "above_valence_band_eV": 5.14, "below_conduction_band_eV": 0.21}], "capture_of_a_carrier": {"charge_before": 0, "captures": "hole", "zero_phonon_line_eV": 3.84, "relaxation_energy_eV": 0.88, "mean_phonon_energy_meV": 88, "huang_rhys_factor": 10.0, "classical_barrier_to_nonradiative_capture_eV": 2.5, "emission_peak_if_radiative_eV": 2.96, "emission_width_at_300_K_eV": 0.68}}}, "DD-RSH-CAM": {"method": {"name": "DD-RSH-CAM supercell at one k-point, with the atoms relaxed from where r²SCAN left them after a search in PBEsol, and corrected for its size, with r²SCAN's changes of energy in a larger supercell of 128 atoms", "program": "Our DFT code, after the semilocal runs in VASP 6.6.1, with our own scripts for the search, the relaxations and the size correction", "known_error": "As it's run here, against 42 measured levels of 3d metals on a site (19 in Si or Ge), this method was 0.23 eV off on average, or 19% of the gap (89% at worst), where guessing mid-gap is 24% off. Any that it didn't find in the gap (7) count as at its edge. That missed our pass mark, since it often mistook the change from one guest to another. It gave no value for 3 more. As it's run here, 27 levels of 3d metals were 0.44 eV from measured ones on average, or 51% of their mean depth. We count that as a miss. Any that it didn't find in the gap (7) count as at its edge. It gave no value for 3 more, which may be the harder ones. The tests of the method as it's run here weren't blind: the calculation, and our rules for which values count, were refined after results on those cases had been seen, though nothing was fitted to them."}, "values": {"host_band_gap_eV": 6.0, "stable_charges": [1, 0, -1], "transition_levels": [{"charges": "+1/0", "above_valence_band_eV": 4.16, "below_conduction_band_eV": 1.85}, {"charges": "0/-1", "above_valence_band_eV": 5.67, "below_conduction_band_eV": 0.34}], "capture_of_a_carrier": {"charge_before": 0, "captures": "hole", "zero_phonon_line_eV": 4.16, "relaxation_energy_eV": 0.97, "mean_phonon_energy_meV": 89, "huang_rhys_factor": 10.9, "classical_barrier_to_nonradiative_capture_eV": 2.63, "emission_peak_if_radiative_eV": 3.19, "emission_width_at_300_K_eV": 0.71}}}}, "formation_energy_from_the_elements_in_mid_gap": {"about": "The guest comes from its element at 0 K, and any atom that it replaces returns to its own, so no compound limits their chemical potentials. The Fermi level is in the middle of HSE06's gap, and each method has its own lowest charge there. The elements have r²SCAN's structures and magnetic orders in each method, but for weak moments and moves worth under 0.05 eV, and any change that r²SCAN found in a larger supercell is added in each. Unless it's noted otherwise, the r²SCAN and rev-vdW-DF2 values are VASP's, shifted by our DFT code's difference from it on single points in r²SCAN. The HSE06 value comes from the same code and supercells as its levels, with no dispersion forces. The rev-vdW-DF2 value comes from single points in VASP on r²SCAN's structures and spins, at each charge within 0.5 eV of the lowest in r²SCAN. HSE06's and rev-vdW-DF2's formation energies haven't been checked against measurements. HSE06's value rests on elemental Sc and Ti, and a hybrid is poorly suited to a metal with partly filled d bands.", "r²SCAN": {"program": "VASP, shifted towards our DFT code", "charge": 1, "energy_eV": -0.17}, "HSE06": {"program": "our DFT code", "charge": 1, "energy_eV": -0.14, "by_charge_with_fermi_level_at_valence_band_top_eV": {"+1": -2.82, "0": 1.02, "−1": 6.16}}, "rev-vdW-DF2": {"program": "VASP, shifted towards our DFT code", "charge": 1, "energy_eV": -0.04}, "agreement": {"on_the_sign": "too near zero to tell", "spread_eV": 0.13, "spread_as_percent_of_the_mean_size": 111}}, "explaining_quantities": {"about": "These are for the first supercell, and the charges that came out stable, except those whose energy is only an estimate. Each functional relaxes from the last one's structure, and stops once it's predicted to gain under 8 meV more (16 in r²SCAN, after its first step), so distances may be a few hundredths of an Å off its own minimum, or still the last one's. One k-point can split bonds that should be equal, by as much as 6% for a soft centre in a narrow gap, and so a splitting of that size doesn't show a real distortion. A guest's move off its site may be false too. Orbitals are Kohn–Sham ones at the supercell's one k-point, which misses the band edges, and count from that functional's own valence-band top with no correction for the cell's charge, so they aren't transition levels. The nearest atoms needn't all be bonded.", "host_band_edges_on_r²SCAN's_structure_with_the_mean_potentials_aligned": {"r²SCAN": {"valence_band_top_eV": 0.0, "conduction_band_bottom_eV": 4.67}, "HSE06": {"valence_band_top_eV": -0.62, "conduction_band_bottom_eV": 4.72}}, "host_static_permittivity_in_r²SCAN_principal_values": [8.4, 8.5, 10.1], "r²SCAN": {"moments_and_shares": "within VASP's atomic spheres", "nearest_atoms_of_the_replaced_atom_Å": {"N": [2.03, 2.03, 2.04, 2.07]}, "by_charge": {"+1": {"no_atom_moved_in_this_functional": true, "nearest_atoms_Å": {"N": [1.91, 1.91, 1.92, 1.94]}, "guest_off_its_site_Å": 0.02, "largest_move_of_a_host_atom_Å": 0.13, "the_cell's_moment_μB": 0, "highest_filled_orbital": {"eV": -0.06, "percent_on_the_guest": 0}, "lowest_empty_orbital": {"eV": 3.77, "percent_on_the_guest": 87}}, "0": {"no_atom_moved_in_this_functional": true, "nearest_atoms_Å": {"N": [1.95, 1.95, 2.01, 2.06]}, "guest_off_its_site_Å": 0.07, "largest_move_of_a_host_atom_Å": 0.07, "the_cell's_moment_μB": 1, "moment_on_the_guest_μB": 0.82, "highest_filled_orbital": {"eV": 3.8, "percent_on_the_guest": 87}, "lowest_empty_orbital": {"eV": 4.46, "percent_on_the_guest": 87}}, "-1": {"nearest_atoms_Å": {"N": [2.04, 2.04, 2.05, 2.22]}, "guest_off_its_site_Å": 0.2, "largest_move_of_a_host_atom_Å": 0.07, "the_cell's_moment_μB": 2, "moment_on_the_guest_μB": 1.43, "highest_filled_orbital": {"eV": 4.35, "percent_on_the_guest": 87}, "lowest_empty_orbital": {"eV": 5.27, "percent_on_the_guest": 24}}}}, "HSE06": {"moments_and_shares": "Hirshfeld's and Voronoi's, in our DFT code", "nearest_atoms_of_the_replaced_atom_Å": {"N": [2.02, 2.02, 2.03, 2.07]}, "by_charge": {"+1": {"nearest_atoms_Å": {"N": [1.89, 1.9, 1.9, 1.92]}, "guest_off_its_site_Å": 0.02, "largest_move_of_a_host_atom_Å": 0.14, "the_cell's_moment_μB": 0, "highest_filled_orbital": {"eV": -0.08, "percent_on_the_guest": 0}, "lowest_empty_orbital": {"eV": 5.01, "percent_on_the_guest": 67}}, "0": {"nearest_atoms_Å": {"N": [1.96, 1.96, 2.01, 2.06]}, "guest_off_its_site_Å": 0.05, "largest_move_of_a_host_atom_Å": 0.05, "the_cell's_moment_μB": 1, "moment_on_the_guest_μB": 0.82, "highest_filled_orbital": {"eV": 3.12, "percent_on_the_guest": 73}, "lowest_empty_orbital": {"eV": 5.64, "percent_on_the_guest": 60}}, "-1": {"nearest_atoms_Å": {"N": [2.05, 2.05, 2.05, 2.22]}, "guest_off_its_site_Å": 0.18, "largest_move_of_a_host_atom_Å": 0.07, "the_cell's_moment_μB": 2, "moment_on_the_guest_μB": 1.48, "highest_filled_orbital": {"eV": 4.25, "percent_on_the_guest": 71}, "lowest_empty_orbital": {"eV": 6.17, "percent_on_the_guest": 7}}}}, "DD-RSH-CAM": {"moments_and_shares": "Hirshfeld's and Voronoi's, in our DFT code", "nearest_atoms_of_the_replaced_atom_Å": {"N": [2.02, 2.02, 2.03, 2.07]}, "by_charge": {"+1": {"nearest_atoms_Å": {"N": [1.89, 1.89, 1.9, 1.91]}, "guest_off_its_site_Å": 0.02, "largest_move_of_a_host_atom_Å": 0.14, "the_cell's_moment_μB": 0, "highest_filled_orbital": {"eV": -0.1, "percent_on_the_guest": 0}, "lowest_empty_orbital": {"eV": 6.25, "percent_on_the_guest": 62}}, "0": {"nearest_atoms_Å": {"N": [1.97, 1.97, 2.01, 2.06]}, "guest_off_its_site_Å": 0.04, "largest_move_of_a_host_atom_Å": 0.04, "the_cell's_moment_μB": 1, "moment_on_the_guest_μB": 0.85, "highest_filled_orbital": {"eV": 2.42, "percent_on_the_guest": 72}, "lowest_empty_orbital": {"eV": 6.82, "percent_on_the_guest": 49}}, "-1": {"nearest_atoms_Å": {"N": [2.07, 2.08, 2.08, 2.19]}, "guest_off_its_site_Å": 0.09, "largest_move_of_a_host_atom_Å": 0.08, "the_cell's_moment_μB": 2, "moment_on_the_guest_μB": 1.58, "highest_filled_orbital": {"eV": 3.92, "percent_on_the_guest": 74}, "lowest_empty_orbital": {"eV": 7.02, "percent_on_the_guest": 2}}}}}, "structure": {"host": {"relaxed_in": "r²SCAN", "relaxed_by": "our DFT code", "cell": {"a": 10.037, "b": 6.322, "c": 7.426, "beta": 132.42}, "sites": [["Sc", "2a", 0, 0, 0], ["Al", "2a", 0.0914, 0, 0.6677], ["Al", "2a", 0.5068, 0, 0.0055], ["Al", "2a", 0.5827, 0, 0.6645], ["Al", "4b", 0.2545, 0.253, 0.5017], ["Al", "4b", 0.3413, 0.2476, 0.1728], ["N", "2a", 0.2063, 0, 1.0004], ["N", "2a", 0.2828, 0, 0.6684], ["N", "2a", 0.7005, 0, 0.0034], ["N", "2a", 0.7621, 0, 0.6476], ["N", "4b", 0.0329, 0.2643, 0.1804], ["N", "4b", 0.4455, 0.2523, 0.5034]], "starting_structure": "an ordered model of a disordered alloy, made by putting other elements into a structure from the Materials Project or the Crystallography Open Database and relaxing it with the learned potential PET-OMat"}, "defect_in_r²SCAN": {"supercell_vectors_Å": [[-5.012, 6.322, 5.48], [5.012, 6.322, -5.48], [-5.026, 6.322, -5.484]], "the_16_nearest_atoms_from_the_guest_by_charge_Å": {"+1": [["N", -0.56, 1.58, 0.93], ["N", -0.56, -1.58, 0.93], ["N", -0.6, 0.0, -1.82], ["N", 1.94, 0.0, 0.0], ["N", -3.07, 0.0, 0.01], ["Al", -2.49, 1.58, 0.93], ["Al", -2.49, -1.58, 0.93], ["Al", 2.52, 1.58, 0.95], ["Al", 2.52, -1.58, 0.95], ["Al", -2.54, 0.0, -1.83], ["Al", 2.54, 0.0, -1.85], ["Al", 0.02, 1.58, -2.72], ["Al", 0.02, -1.58, -2.72], ["Al", 0.03, 3.16, 0.0], ["Al", 0.03, -3.16, 0.0], ["Al", 0.02, 1.58, 2.75]], "0": [["N", -0.5, -1.66, 0.91], ["N", -0.5, 1.66, 0.91], ["N", -0.56, 0.0, -1.93], ["N", 2.06, 0.0, -0.02], ["N", -2.97, 0.0, -0.02], ["Al", -2.4, -1.59, 0.9], ["Al", -2.4, 1.59, 0.9], ["Al", -2.45, 0.0, -1.88], ["Al", 0.1, -1.59, 2.7], ["Al", 0.1, 1.59, 2.7], ["Al", 2.6, -1.55, 0.91], ["Al", 2.6, 1.56, 0.91], ["Al", 0.09, -1.55, -2.76], ["Al", 0.09, 1.55, -2.76], ["Al", 0.11, -3.17, -0.03], ["Al", 0.11, 3.17, -0.03]], "-1": [["N", -0.37, 1.73, 1.02], ["N", -0.37, -1.74, 1.02], ["N", -0.43, 0.0, -2.0], ["N", 2.22, 0.0, 0.0], ["N", -2.82, 0.0, 0.01], ["Al", -2.23, 1.6, 0.94], ["Al", -2.23, -1.6, 0.94], ["Al", -2.29, 0.0, -1.85], ["Al", 0.24, 1.56, -2.73], ["Al", 0.24, -1.56, -2.73], ["Al", 0.26, 3.16, 0.03], ["Al", 0.26, -3.16, 0.03], ["Al", 0.25, 1.6, 2.75], ["Al", 0.25, -1.61, 2.75], ["Al", 2.71, 1.54, 0.93], ["Al", 2.71, -1.54, 0.93]]}}}, "notes": {"on all the methods": ["Charges from +1 to −3 were calculated, in a supercell of 64 atoms whose images lie 9.8 Å apart. There, at one mean-value k-point, away from Γ, VASP relaxed 48 defect structures with PBEsol, and then, with r²SCAN, the best at each charge that the defect held. A relaxation stops, often at its first step in the second functional, once it is predicted to gain under 4 meV more in the first or 8 meV in the second (16 after its first step), and that gain is counted. One that runs out of steps may have up to 50 meV left. The size correction (after Kumagai and Oba) uses a static permittivity of 8.4 to 10.1 by axis. Of the structures in PBEsol, 12 began from random distortions, at charges of +1, 0 and −1. Where PBEsol left other forms near the best there, the lowest few were relaxed in r²SCAN too. Last, one in PBEsol began from the best structure of a nearby charge, which led to a lower state at a charge of −2. That stage, with its finds carried to nearby charges, lowered the first supercell's own state by 0.08 eV at −2.", "Only the nearest neighbours are listed, so longer bonds may be left out.", "Every value leaves out spin–orbit coupling, which in r²SCAN hardly changes the host's gap.", "The host was relaxed with its symmetry kept. On a coarser k-mesh that both codes took, VASP's gap with the supercell's PAW files differs from our DFT code's in HSE06 by −0.011 eV (−0.2%), and in DD-RSH-CAM by −0.051 eV (−0.8%). The conduction-band bottom is set by our DFT code's gap, so depths below it from VASP's cells would change by as much against VASP's own.", "DD-RSH-CAM's share of exact exchange comes from the electronic permittivity in r²SCAN, and wasn't made self-consistent. Fitted to the screening in the random-phase approximation on r²SCAN's bands, its inverse range is 1.42 Å⁻¹.", "The search can still miss a lower structure. In 91 settled defects of a random sample, twelve further random starting structures at each charge that they held lowered the least energy at some Fermi level by over 0.1 eV in 11, in r²SCAN's first supercell. The median of those falls was 0.4 eV (17% of the gap), and the largest 1.9 eV. Counting unstable charges too, 27 of 424 states fell by over 0.1 eV. This record's values include no such further random structures.", "At a charge of −2, the search's last stage replaced its earlier state, for a gain of under 0.5 eV. That earlier state could still be the lower in a larger supercell or a hybrid.", "To scale any error here, 0.1 eV is 1.9% of this crystal's gap in HSE06. The tests and other runs of ours that the methods' notes cite mostly used earlier builds of the programs."], "on r²SCAN": ["Aligned by the mean electrostatic potential, HSE06's valence-band top lies 0.62 eV below r²SCAN's, and its conduction-band bottom 0.05 eV above r²SCAN's, whose gap is 4.67 eV with the supercell's settings. Unless it is said below, a deep level stays put while those edges move, so its depth changes by that edge's shift.", "With r²SCAN, VASP also relaxed the states that are stable or nearly so in a larger supercell, of 128 atoms whose images lie 11.9 Å apart, and corrected them likewise. That changed their energies by −0.01 eV at +1, −0.01 eV at 0 and −0.04 eV at −1. The results include those changes, while the structures and the relaxation that follows a capture are the first cell's. Any other charge takes the change of the nearest one that was repeated.", "At a charge of +1, it has 4 N at 1.91 to 1.94 Å, where Sc had 4 N at 2.02 to 2.07 Å. At a charge of 0, with one unpaired electron and 93% of the atoms' spin on one Ti, it has 4 N at 1.95 to 2.06 Å, where Sc had 4 N at 2.02 to 2.07 Å. At a charge of −1, with two unpaired electrons and 93% of the atoms' spin on one Ti, it has 4 N at 2.04 to 2.22 Å, where Sc had 4 N at 2.02 to 2.07 Å.", "These energies put the crystal 84 meV per atom above its competing phases of other formulas, so it is taken as level with them, which narrows the chemical potentials' range or fixes them.", "Of that relaxation, 0.23 eV is the correction for the cell's size, mostly for the ions' polarisation beyond it. The motion and its forces are only those within the cell. By the forces that set off that motion, the phonons' mean energy is 85 meV, and so the Huang–Rhys factor is 8.1. That makes the band 0.57 eV wide at half its height in the cold, and 0.59 eV at 300 K. The two states' parabolas cross 4.3 eV up, which is the classical barrier to capture without light. Any error in HSE06's gap passes into these energies. Stiff modes rule the phonons' mean energy, so the Huang–Rhys factor is a lower bound. This isn't the light of a transition within Ti's own d or f shells, which wasn't calculated. The hole is taken from its band's edge, though by this method it first traps itself in this crystal, by 0.40 eV, which would lower the zero-phonon line by as much. In our tests of an earlier version of this method in GaN, emission peaks were 0.15 to 0.9 eV too low, or 4 to 26% of its gap.", "Where Ti has a partly filled d or f shell, its levels are less sure, since r²SCAN misplaces such a shell.", "With the Fermi level at the valence-band top, the formation energy is 18.19 eV at a charge of −3. By these runs that charge is never stable, and in a larger cell the defect may not keep it.", "N₂ is taken as no richer than at 1000 K and 1 bar, and all else is at 0 K. With the Fermi level less than 3.25 eV above the valence-band top its energy is below zero, so it would form until it had pushed the Fermi level back. No growth is in equilibrium with so unstable a crystal. ", "HSE06 often makes so wide a gap too narrow, by a few tenths of an eV or, in the widest, by over 2 eV, so levels may lie further from one edge or both than is given, and one just inside the true gap may be missed. The edges' error also passes into the formation energies of charged states, and of those with a shallow or localised carrier.", "The chemical potentials rest on energies at 0 K in r²SCAN, by our DFT code, of the elements, the host and any competing phases, each relaxed within its symmetry and searched for lower magnetic states in small cells. Those phases were picked from lists of known and predicted crystals by earlier calculations and learned potentials' estimates, so one may have been missed. Unmeasured cells that seem to be only the host with a little of the guest weren't counted.", "The formation energy depends only on the difference between the two chemical potentials, and other pairs may give the same.", "The potentials depend on a compound of which our lists have no measured structure. If it isn't really so stable, the defect would usually cost less."], "on HSE06": ["Our DFT code then relaxed the perfect cell and five of the defect's structures in HSE06, on the same lattice. The perfect cell's atoms moved by up to 0.01 Å, which gained 0.01 eV, and the defect's structures were given the same moves beforehand. The valence-band top and the gap of 5.35 eV are HSE06's by our DFT code for the crystal's own cell, whose atoms were relaxed likewise, but on a k-mesh and with its symmetry kept. That hardly changed the gap.", "At each structure's end our DFT code searched for a lower electronic state, with the net spin free. The atoms were held in that search, so it can miss a state that is lower only once they have moved. For the states that count it found none more than 0.03 eV lower.", "With r²SCAN, VASP also relaxed the states that are stable or nearly so in a larger supercell, of 128 atoms whose images lie 11.9 Å apart, and corrected them likewise. That changed their energies by −0.01 eV at +1, −0.01 eV at 0 and −0.04 eV at −1. HSE06 wasn't run in that cell, and its energies at those charges are given the same changes. Any other charge takes the change of the nearest one that was repeated.", "As the Fermi level rises through the gap, the defect's charge goes from +1 to 0, then −1. (+1/0) lies 3.84 eV above the valence-band top and 1.51 eV below the conduction-band bottom. (0/−1) lies 5.14 eV above the valence-band top and 0.21 eV below the conduction-band bottom.", "At a charge of +1, it has 4 N at 1.90 Å, where Sc had 4 N at 2.02 to 2.06 Å. At a charge of 0, with one unpaired electron and 82% of the atoms' spin on one Ti, it has 4 N at 1.96 to 2.06 Å, where Sc had 4 N at 2.02 to 2.06 Å. At a charge of −1, with two unpaired electrons and 74% of the atoms' spin on one Ti, it has 4 N at 2.05 to 2.22 Å, where Sc had 4 N at 2.02 to 2.06 Å.", "The defect's own relaxation in HSE06 gained 0.00 eV at +1, 0.01 eV at 0, 0.02 eV at −1, 0.02 eV at −2 and 0.02 eV at −3.", "At a charge of 0 the defect can capture a hole from the valence-band top, which frees 3.84 eV. The atoms then move, by 1.0 amu^½ Å in mass-weighted distance, and give 0.88 eV to phonons, so the emission peaks at 2.96 eV. Of that relaxation, 0.26 eV is the correction for the cell's size, mostly for the ions' polarisation beyond it. The motion and its forces are only those within the cell. By the forces that set off that motion, the phonons' mean energy is 88 meV, and so the Huang–Rhys factor is 10.0. That makes the band 0.65 eV wide at half its height in the cold, and 0.68 eV at 300 K. The two states' parabolas cross 2.5 eV up, which is the classical barrier to capture without light. Any error in HSE06's gap passes into these energies. Stiff modes rule the phonons' mean energy, so the Huang–Rhys factor is a lower bound. This isn't the light of a transition within Ti's own d or f shells, which wasn't calculated. This hybrid's light, as it's calculated here, wasn't checked against measurement.", "Where Ti has a partly filled d or f shell, its levels are less sure, since its starting structures and spins come from semilocal functionals, and a hybrid too can misplace such a shell.", "HSE06 often makes so wide a gap too narrow, by a few tenths of an eV or, in the widest, by over 2 eV, so levels may lie further from one edge or both than is given, and one just inside the true gap may be missed."], "on DD-RSH-CAM": ["Our DFT code then relaxed the perfect cell and seven of the defect's structures in DD-RSH-CAM, on the same lattice. The perfect cell's atoms moved by up to 0.01 Å, which gained 0.01 eV, and the defect's structures were given the same moves beforehand. The valence-band top and the gap of 6.00 eV are DD-RSH-CAM's by our DFT code for the crystal's own cell, whose atoms were relaxed likewise, but on a k-mesh and with its symmetry kept. That hardly changed the gap. DD-RSH-CAM's share of exact exchange falls from 100% at short range to 22% at long range, which is the inverse of the crystal's electronic permittivity, and is half way between at 0.3 Å.", "At each structure's end our DFT code searched for a lower electronic state, with the net spin free. The atoms were held in that search, so it can miss a state that is lower only once they have moved. For the states that count it found none more than 0.03 eV lower.", "With r²SCAN, VASP also relaxed the states that are stable or nearly so in a larger supercell, of 128 atoms whose images lie 11.9 Å apart, and corrected them likewise. That changed their energies by −0.01 eV at +1, −0.01 eV at 0 and −0.04 eV at −1. DD-RSH-CAM wasn't run in that cell, and its energies at those charges are given the same changes. Any other charge takes the change of the nearest one that was repeated.", "As the Fermi level rises through the gap, the defect's charge goes from +1 to 0, then −1. (+1/0) lies 4.16 eV above the valence-band top and 1.85 eV below the conduction-band bottom. (0/−1) lies 5.67 eV above the valence-band top and 0.34 eV below the conduction-band bottom.", "That puts (+1/0) 1.20 eV and (0/−1) 0.17 eV below HSE06's conduction-band bottom.", "At a charge of +1, it has 4 N at 1.90 Å, where Sc had 4 N at 2.02 to 2.06 Å. At a charge of 0, with one unpaired electron and 85% of the atoms' spin on one Ti, it has 4 N at 1.97 to 2.06 Å, where Sc had 4 N at 2.02 to 2.06 Å. At a charge of −1, with two unpaired electrons and 79% of the atoms' spin on one Ti, it has 4 N at 2.07 to 2.19 Å, where Sc had 4 N at 2.02 to 2.06 Å.", "The defect's own relaxation in DD-RSH-CAM gained 0.01 eV at +1, 0.01 eV at 0, 0.06 eV at −1, 0.03 eV at −2 and 0.04 eV at −3.", "At a charge of 0 the defect can capture a hole from the valence-band top, which frees 4.16 eV. The atoms then move, by 1.0 amu^½ Å in mass-weighted distance, and give 0.97 eV to phonons, so the emission peaks at 3.19 eV. Of that relaxation, 0.27 eV is the correction for the cell's size, mostly for the ions' polarisation beyond it. The motion and its forces are only those within the cell. By the forces that set off that motion, the phonons' mean energy is 89 meV, and so the Huang–Rhys factor is 11. That makes the band 0.69 eV wide at half its height in the cold, and 0.71 eV at 300 K. The two states' parabolas cross 2.6 eV up, which is the classical barrier to capture without light. Any error in DD-RSH-CAM's gap passes into these energies. Stiff modes rule the phonons' mean energy, so the Huang–Rhys factor is a lower bound. This isn't the light of a transition within Ti's own d or f shells, which wasn't calculated. This hybrid's light, as it's calculated here, wasn't checked against measurement.", "Where Ti has a partly filled d or f shell, its levels are less sure, since its starting structures and spins come from semilocal functionals, and a hybrid too can misplace such a shell."]}, "run_times": ["HSE06 single point, with a search for lower states, in our DFT code, 2 runs (64 atoms): 68 to 113 s each on 8 vCPUs (AMD EPYC, Intel Xeon).", "HSE06 relaxation, with a search for lower states, in our DFT code, 6 runs (64 atoms): 65 to 1,234 s each on 8 vCPUs (AMD EPYC, Intel Xeon).", "HSE06 band edges of the host in our DFT code (16 atoms): 15 s on 16 vCPUs (AMD EPYC).", "HSE06 relaxation of the host's own cell in our DFT code (16 atoms): 73 s on 8 vCPUs (Intel Xeon).", "HSE06 band edges of the host in our DFT code (16 atoms): 43 s on 8 vCPUs (AMD EPYC).", "DD-RSH-CAM single point, with a search for lower states, in our DFT code, 2 runs (64 atoms): 64 to 198 s each on 8 vCPUs (AMD EPYC).", "DD-RSH-CAM relaxation, with a search for lower states, in our DFT code, 8 runs (64 atoms): 95 to 1,315 s each on 8 vCPUs (AMD EPYC, Intel Xeon).", "DD-RSH-CAM band edges of the host in our DFT code (16 atoms): 23 s on 16 vCPUs (AMD EPYC).", "DD-RSH-CAM relaxation of the host's own cell in our DFT code (16 atoms): 127 s on 8 vCPUs (Intel Xeon).", "DD-RSH-CAM band edges of the host in our DFT code (16 atoms): 192 s on 8 vCPUs (Intel Xeon).", "HSE06 single point of a reference in our DFT code, 2 runs (2 atoms): 32 to 49 s each on 8 vCPUs (AMD EPYC, Intel Xeon).", "r²SCAN single point, with a search for lower states, in our DFT code, 4 runs (64 atoms): 20 to 122 s each on 8 vCPUs (AMD EPYC, Intel Xeon).", "r²SCAN single point of a reference in our DFT code, 2 runs (2 atoms): 8 to 10 s each on 8 vCPUs (AMD EPYC).", "G₀W₀ of the host in our DFT code (16 atoms): 19 s on 16 vCPUs (AMD EPYC).", "G₀W₀ of a doped supercell in our DFT code (64 atoms): 37 s on 16 vCPUs (Intel Xeon)."]}